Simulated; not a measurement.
{"formula": "TaPd15Sn4", "space_group": "P4/mmm", "property": "electric field gradients and quadrupole couplings", "method": {"name": "r²SCAN", "program": "our DFT code", "known_error": "In our tests on 74 crystals, 83 quadrupole couplings of various elements lay typically 10% from the measured ones, and within 25% four times in five, though small ones can be far off."}, "notes": ["The gradients are for atoms at rest. Vzz is the tensor's principal value of largest size. A coupling is the size of eQVzz/h, for the isotope's tabulated quadrupole moment Q (Stone, IAEA, INDC(NDS)-0833, 2021). A site's number counts its element's sites in the structure's order.", "Spin–orbit coupling is left out, which can move the gradients at and beside Ta and Sn. In our tests it moved some heavy elements' by next to nothing, and Bi's in Bi₂Se₃ by over half."], "caution": "Some of these results are doubtful; see the notes after them.", "values": {"sites": {"Ta": {"Vzz_1e21_V_per_m2": 1.62, "asymmetry": 0.0, "isotope": "181Ta", "quadrupole_coupling_size_MHz": 124, "highest_NQR_line_MHz": 26.6}, "Pd1": {"Vzz_1e21_V_per_m2": -9.19, "asymmetry": 0.0, "Vzz_axis": "along c", "isotope": "105Pd", "quadrupole_coupling_size_MHz": 147, "highest_NQR_line_MHz": 44.0}, "Pd2": {"Vzz_1e21_V_per_m2": -7.89, "asymmetry": 0.12, "Vzz_axis": "at right angles to c", "isotope": "105Pd", "quadrupole_coupling_size_MHz": 126, "highest_NQR_line_MHz": 37.7}, "Pd3": {"Vzz_1e21_V_per_m2": -8.61, "asymmetry": 0.0, "Vzz_axis": "along c", "isotope": "105Pd", "quadrupole_coupling_size_MHz": 137, "highest_NQR_line_MHz": 41.2}, "Pd4": {"Vzz_1e21_V_per_m2": -7.88, "asymmetry": 0.0, "Vzz_axis": "along c", "isotope": "105Pd", "quadrupole_coupling_size_MHz": 126, "highest_NQR_line_MHz": 37.7}, "Pd5": {"Vzz_1e21_V_per_m2": -9.86, "asymmetry": 0.32, "Vzz_axis": "at right angles to c", "isotope": "105Pd", "quadrupole_coupling_size_MHz": 157, "highest_NQR_line_MHz": 46.3}, "Pd6": {"Vzz_1e21_V_per_m2": -8.34, "asymmetry": 0.06, "Vzz_axis": "at right angles to c", "isotope": "105Pd", "quadrupole_coupling_size_MHz": 133, "highest_NQR_line_MHz": 39.9}, "Sn1": {"Vzz_1e21_V_per_m2": 1.23, "asymmetry": 0.0}, "Sn2": {"Vzz_1e21_V_per_m2": null}}}, "structure": {"cell": {"a": 3.984, "c": 19.977}, "sites": [["Ta", "1a", 0, 0, 0], ["Pd", "1c", 0.5, 0.5, 0], ["Pd", "2e", 0, 0.5, 0.5], ["Pd", "2h", 0.5, 0.5, 0.1959], ["Pd", "2h", 0.5, 0.5, 0.3987], ["Pd", "4i", 0, 0.5, 0.0941], ["Pd", "4i", 0, 0.5, 0.2984], ["Sn", "2g", 0, 0, 0.2014], ["Sn", "2g", 0, 0, 0.4004]], "relaxed_in": "r²SCAN", "starting_structure": "a calculated one from the Alexandria database"}, "ground_state": {"method": "r²SCAN", "program": "our DFT code", "energy_above_hull_meV_per_atom": 0, "magnetic_order": "none"}, "notes_on_the_results": {"notes": ["In 10²¹ V/m², Vzz comes out as +0.05 (asymmetry 0.00) at Sn2. That isn't given as a value, since it changes much with the k-points.", "By Löwdin's projections, Pd1's d orbitals hold 9.25 electrons, and dxy + dx²−y² − (dxz + dyz)/2 − dz² is −0.12, with z along the axis of Vzz; Pd3's d orbitals hold 9.37 electrons, and dxy + dx²−y² − (dxz + dyz)/2 − dz² is −0.05, with z along the axis of Vzz; Pd5's d orbitals hold 9.29 electrons, and dxy + dx²−y² − (dxz + dyz)/2 − dz² is −0.07, with z along the axis of Vzz. These counts move charge from anions to cations, so they compare only between sites with like neighbours, and to about 0.03 electron. A positive imbalance makes Vzz more positive, but uneven p orbitals, which aren't counted, often outweigh it.", "The gradient at Pd1, Pd2, Pd3, Pd4, Pd5 and Pd6 is what is left of large parts that cancel. In our repeats of gradients over 0.3 × 10²¹ V/m² that passed our other checks, our DFT code's and VASP's sizes differed by over a quarter at 3 of 36 sites of Pd and 12 of 55 of Pt.", "At Ta and Sn1, a coarser mesh of k-points may change the gradient by up to a quarter, or by 0.04 × 10²¹ V/m² where it is small."]}, "run_times": {"this_property": ["Our DFT code, r²SCAN single point with electric field gradients, 2 runs (20 atoms): 26 s (324 k-points) and 47 s (576 k-points) on 16 vCPUs (Intel Xeon).", "Our DFT code, r²SCAN single point (20 atoms, 676 k-points): 59 s on 16 vCPUs (Intel Xeon).", "Together these used 35 vCPU-minutes."]}}